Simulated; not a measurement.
{"formula": "ScNbRh2", "space_group": "P4/mmm", "property": "Bader charges", "method": {"name": "r²SCAN, with Bader's analysis of the density", "program": "our DFT code", "known_error": "In our tests on over 100 crystals, our DFT code's and VASP's mean charges of an element differed by 0.01 e in the median, and by about 0.3 e at most, in perchlorates, where our DFT code's match a calculation with all the electrons."}, "notes": ["A Bader charge is not an oxidation state: in a salt it's usually smaller, and in an alloy it also counts how the atoms share the space.", "Our own script averages the atoms' charges, and gives any maximum of the density on a bond between two like atoms of a non-metal or metalloid to those atoms.", "Electrons between the atoms, as in an electride, count as an atom's unless the density has a maximum there."], "structure": {"cell": {"a": 3.018, "c": 7.058}, "sites": [["Sc", "1a", 0, 0, 0], ["Nb", "1b", 0, 0, 0.5], ["Rh", "2h", 0.5, 0.5, 0.2468]], "relaxed_in": "r²SCAN", "starting_structure": "a calculated one from the Alexandria database"}, "values": {"mean_charges_e": {"Sc": 1.54, "Nb": 1.12, "Rh": -1.33}, "mean_basin_volumes_Å3": {"Sc": 9.8, "Nb": 14.0, "Rh": 20.2}}, "ground_state": {"method": "r²SCAN", "program": "our DFT code", "energy_above_hull_meV_per_atom": 82, "magnetic_order": "none"}, "run_times": {"this_property": ["Our DFT code, r²SCAN single point with Bader charges (4 atoms, 3,388 k-points): 15 s on 4 vCPUs (AMD EPYC)."]}}